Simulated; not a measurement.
{"formula": "Sr3LaAl3TaO12", "space_group": "Cmmm", "property": "magnetic ground state among collinear orders", "method": {"name": "r²SCAN", "program": "dft", "known_error": "On oxides and halides that come out as metals without a U in our tests, it told rightly whether a magnet has a net moment or is an antiferromagnet in 25 of 44, and gave moments to 32 of 38 that have no magnetic order. Its competing phases and elements may have used any of our builds. Put on one zero, their energies agreed within 0.13 meV per atom in nine of ten, but about one magnetic run in fifty ended in another state."}, "notes": ["The moments are spins alone, and a site's is that within a sphere whose radius is about 0.4 of its atom's shortest bond.", "A label such as O1 counts that element's sites, in the structure's order.", "The values with spin–orbit coupling rest on a further run, with no atom moved and the spins started along c. All the others leave it out.", "Without a U, r²SCAN can turn an insulating oxide or halide with moments into a metal.", "r²SCAN can give a metal moments that are too large, or that the real one lacks, and can choose the wrong order."], "caution": "Some of these results are doubtful; see the notes after them.", "values": {"magnetic_order": "ferromagnetic", "kind_of_order_is_decided_in_this_method": false, "net_moment_μB_per_formula_unit": 0.9, "magnetisation_T": 0.046, "site_moments_μB": {"O1": 0.04, "O2": 0.15, "O3": 0.09, "O4": 0.11}, "spin_polarisation_at_fermi_level_percent": -72, "with_spin_orbit": {"net_spin_moment_μB_per_formula_unit": 0.95}, "without_it_on_the_same_k_points": {"net_spin_moment_μB_per_formula_unit": 0.95}, "list_of_orders": [{"order": "parallel spins", "energy_meV_per_magnetic_atom": 0}, {"order": "weak moments", "energy_meV_per_magnetic_atom": 2.0}, {"order": "no moments", "energy_meV_per_magnetic_atom": 4.2}]}, "structure": {"cell": {"a": 10.851, "b": 10.9, "c": 7.723}, "sites": [["Sr", "4k", 0, 0, 0.2358], ["Sr", "8m", 0.25, 0.25, 0.2366], ["La", "4l", 0, 0.5, 0.2377], ["Al", "4g", 0.2485, 0, 0], ["Al", "4h", 0.2507, 0, 0.5], ["Al", "4i", 0, 0.2477, 0], ["Ta", "4j", 0, 0.2463, 0.5], ["O", "8n", 0, 0.2529, 0.2446], ["O", "8o", 0.2559, 0, 0.2495], ["O", "8p", 0.1209, 0.3781, 0], ["O", "8p", 0.1257, 0.1257, 0], ["O", "8q", 0.1244, 0.3795, 0.5], ["O", "8q", 0.1287, 0.1226, 0.5]], "relaxed_in": "r²SCAN", "starting_structure": "a calculated one from the Materials Project"}, "ground_state": {"method": "r²SCAN", "program": "dft", "energy_above_hull_meV_per_atom": 41}, "notes_on_the_results": {"notes": ["By their coarse meshes of k-points, the list's energies can be several meV off.", "The polarisation is averaged over about 0.1 eV, and is negative since it favours the minority spin.", "Learned potentials relaxed some other structures of this formula and put them higher, and DFT didn't calculate them, so one may still be lower.", "The magnetic order is undecided, since the lowest states are too close to rank with confidence. One of them has a net moment of 0.4 μB per formula unit, and the values are for another.", "No state is clearly lower than this one, of those found from 11 collinear starts. The list's distances and energies, per magnetic atom, are from rougher runs with fewer k-points, on the structure relaxed from parallel spins. With the full k-points, and relaxed only where that promised a gain, the best other state, which has no moments, lies 3.1 meV per magnetic atom higher. One rougher run, whose opposed spins are slight within the atomic spheres, ended 3.0 meV per magnetic atom above parallel spins, and isn't counted among the other states. The atoms that count as magnetic here are half of the O.", "The ground state's Fermi level lies about 0.4 eV below a gap of about 3.8 eV, with 2 holes between them for every 40 atoms. A functional without exact exchange, or a high symmetry, can spread out a carrier that the real crystal traps. It isn't a half-metal: the majority spin has a gap of 4.12 eV, but the Fermi level lies 0.07 eV below it."]}}